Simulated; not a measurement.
{"series": "Ag on Zr's site in different crystals", "what_changes": "the host, in order of its band gap", "about": "These values are gathered from the members' own records, and the series may have further members that aren't given here. A pair of members is compared in the methods that have both. The methods disagree on it if two put it in opposite orders, each by more than any stated margin, and it's otherwise too close to tell if one is within that margin. Signs are counted likewise. A percentage is null where the mean size is within the margin. Agreement between methods doesn't show that they're right.", "quantities": [{"quantity": "the donor level, at which it stops being positive, in eV below the conduction-band bottom", "methods_and_checks": ["Each member is one guest atom in a supercell at one k-point, corrected for the cell's size, and usually by a larger cell in r²SCAN, which in narrow gaps has four. With VASP its structures were searched for in PBEsol and relaxed in r²SCAN, with rVV10 where that is named. The hybrids HSE06 and DD-RSH-CAM, in our DFT code, start mainly from those and from each other's, and r²SCAN's levels are set against HSE06's band edges, so the three aren't independent. Spin–orbit coupling is left out. Where an element has several sites, members may be on different ones. A value that isn't settled is left out, and the members' own records have further doubts. On 104 measured levels r²SCAN was 14% of the gap off on average, which passed our mark. It missed on 3d metals on a site and in Ge. On 105 measured levels HSE06 was 13% of the gap off on average, which passed our mark. It missed on 3d metals on a site, on interstitials and in Ge. On 98 measured levels DD-RSH-CAM was 16% of the gap off on average, which passed our mark. It missed on 3d metals on a site, on interstitials, in Ge, on single acceptors, on interstitial hydrogen and on 3d metals. The tests of the method as it's run here weren't blind: the calculation, and our rules for which values count, were refined after results on those cases had been seen, though nothing was fitted to them. In earlier blind tests against measurement, all three passed our mark on hydrogen and missed it on single donors, and r²SCAN passed it on 3d metals and missed it on single acceptors. A level in the gap is never negative, so the tally of signs says nothing here."], "members": [{"member": "Pb2ZrTiO6 (R3m)", "note": "It is (+3/0) in r²SCAN. It is (+3/−1) in HSE06. It is (+2/−2) in DD-RSH-CAM.", "r²SCAN": 3.27, "HSE06": 3.24, "DD-RSH-CAM": 3.54}, {"member": "PbZrO3 (Pbam)", "note": "It isn't settled in DD-RSH-CAM. The host is probably unstable at 0 K.", "r²SCAN": 3.44, "HSE06": 3.84}, {"member": "ZrO2 (P2_1/c)", "note": "It is (+1/−1) in each method.", "r²SCAN": 3.97, "HSE06": 3.91, "DD-RSH-CAM": 4.25}, {"member": "HfZrO4 (Cmmm)", "r²SCAN": 4.34, "HSE06": 4.58, "DD-RSH-CAM": 5.33}, {"member": "HfZrO4 (P-1)", "note": "It is (+1/−1) in each method.", "r²SCAN": 4.21, "HSE06": 4.12, "DD-RSH-CAM": 4.48}, {"member": "ZrO2 (Pca2_1)", "r²SCAN": 4.72, "HSE06": 4.91, "DD-RSH-CAM": 5.14}, {"member": "HfZrO4 (P2_1)", "note": "It is (+1/−1) in HSE06 and DD-RSH-CAM.", "r²SCAN": 4.73, "HSE06": 4.45, "DD-RSH-CAM": 4.78}, {"member": "ZrO2 (P4_2/nmc)", "note": "It is (+1/−1) in r²SCAN. It is (+1/−2) in HSE06 and DD-RSH-CAM.", "r²SCAN": 4.08, "HSE06": 3.93, "DD-RSH-CAM": 4.35}], "agreement": {"margin": 0.05, "all methods": {"on_each_member's_sign": {"agree": 8, "disagree": 0}, "on_each_pair's_order": {"agree": 24, "disagree": 2, "too_close_to_tell": 2}}, "HSE06 against r²SCAN": {"on_each_member's_sign": {"agree": 8, "disagree": 0}, "on_each_pair's_order": {"agree": 25, "disagree": 1, "too_close_to_tell": 2}, "mean_difference": 0.0275, "mean_absolute_difference_as_percent_of_the_mean_size": 4.4, "mean_absolute_difference_in_changes_between_members_as_percent_of_their_mean_size": 42.4}, "DD-RSH-CAM against r²SCAN": {"on_each_member's_sign": {"agree": 7, "disagree": 0}, "on_each_pair's_order": {"agree": 18, "disagree": 2, "too_close_to_tell": 1}, "mean_difference": 0.364, "mean_absolute_difference_as_percent_of_the_mean_size": 8.7, "mean_absolute_difference_in_changes_between_members_as_percent_of_their_mean_size": 51.0}}}, {"quantity": "the acceptor level, at which it turns negative, in eV above the valence-band top", "methods_and_checks": ["Each member is one guest atom in a supercell at one k-point, corrected for the cell's size, and usually by a larger cell in r²SCAN, which in narrow gaps has four. With VASP its structures were searched for in PBEsol and relaxed in r²SCAN, with rVV10 where that is named. The hybrids HSE06 and DD-RSH-CAM, in our DFT code, start mainly from those and from each other's, and r²SCAN's levels are set against HSE06's band edges, so the three aren't independent. Spin–orbit coupling is left out. Where an element has several sites, members may be on different ones. A value that isn't settled is left out, and the members' own records have further doubts. On 104 measured levels r²SCAN was 14% of the gap off on average, which passed our mark. It missed on 3d metals on a site and in Ge. On 105 measured levels HSE06 was 13% of the gap off on average, which passed our mark. It missed on 3d metals on a site, on interstitials and in Ge. On 98 measured levels DD-RSH-CAM was 16% of the gap off on average, which passed our mark. It missed on 3d metals on a site, on interstitials, in Ge, on single acceptors, on interstitial hydrogen and on 3d metals. The tests of the method as it's run here weren't blind: the calculation, and our rules for which values count, were refined after results on those cases had been seen, though nothing was fitted to them. In earlier blind tests against measurement, all three passed our mark on hydrogen and missed it on single donors, and r²SCAN passed it on 3d metals and missed it on single acceptors. A level in the gap is never negative, so the tally of signs says nothing here."], "members": [{"member": "Pb2ZrTiO6 (R3m)", "note": "It is (+3/−1) in HSE06. It is (+2/−2) in DD-RSH-CAM.", "r²SCAN": 0.73, "HSE06": 0.67, "DD-RSH-CAM": 0.88}, {"member": "PbZrO3 (Pbam)", "note": "It isn't settled in DD-RSH-CAM. The host is probably unstable at 0 K.", "r²SCAN": 0.7, "HSE06": 0.29}, {"member": "ZrO2 (P2_1/c)", "note": "It is (+1/−1) in each method.", "r²SCAN": 1.24, "HSE06": 1.38, "DD-RSH-CAM": 2.07}, {"member": "HfZrO4 (Cmmm)", "r²SCAN": 1.19, "HSE06": 0.99, "DD-RSH-CAM": 1.27}, {"member": "HfZrO4 (P-1)", "note": "It is (+1/−1) in each method.", "r²SCAN": 1.17, "HSE06": 1.33, "DD-RSH-CAM": 2.04}, {"member": "ZrO2 (Pca2_1)", "r²SCAN": 1.3, "HSE06": 1.09, "DD-RSH-CAM": 1.76}, {"member": "HfZrO4 (P2_1)", "note": "It is (+1/−1) in HSE06 and DD-RSH-CAM.", "r²SCAN": 1.32, "HSE06": 1.28, "DD-RSH-CAM": 1.94}, {"member": "ZrO2 (P4_2/nmc)", "note": "It is (+1/−1) in r²SCAN. It is (+1/−2) in HSE06 and DD-RSH-CAM.", "r²SCAN": 1.63, "HSE06": 1.78, "DD-RSH-CAM": 2.28}], "agreement": {"margin": 0.05, "all methods": {"on_each_member's_sign": {"agree": 8, "disagree": 0}, "on_each_pair's_order": {"agree": 19, "disagree": 4, "too_close_to_tell": 5}}, "HSE06 against r²SCAN": {"on_each_member's_sign": {"agree": 8, "disagree": 0}, "on_each_pair's_order": {"agree": 19, "disagree": 3, "too_close_to_tell": 6}, "mean_difference": -0.0587, "mean_absolute_difference_as_percent_of_the_mean_size": 14.8, "mean_absolute_difference_in_changes_between_members_as_percent_of_their_mean_size": 69.0}, "DD-RSH-CAM against r²SCAN": {"on_each_member's_sign": {"agree": 7, "disagree": 0}, "on_each_pair's_order": {"agree": 13, "disagree": 4, "too_close_to_tell": 4}, "mean_difference": 0.523, "mean_absolute_difference_as_percent_of_the_mean_size": 42.7, "mean_absolute_difference_in_changes_between_members_as_percent_of_their_mean_size": 126.0}}}, {"quantity": "formation energy from the elements at 0 K, with the Fermi level in mid-gap, in eV", "methods_and_checks": ["The guest comes from its element at 0 K, and any atom that it replaces returns to its own, so no compound limits their chemical potentials. The Fermi level is in the middle of HSE06's gap, and each method has its own lowest charge there. The elements have r²SCAN's structures and magnetic orders in each method, but for weak moments and moves worth under 0.05 eV, and any change that r²SCAN found in a larger supercell is added in each. Unless it's noted otherwise, the r²SCAN and rev-vdW-DF2 values are VASP's, shifted by our DFT code's difference from it on single points in r²SCAN. The HSE06 value comes from the same code and supercells as its levels, with no dispersion forces. The rev-vdW-DF2 value comes from single points in VASP on r²SCAN's structures and spins, at each charge within 0.5 eV of the lowest in r²SCAN. HSE06's and rev-vdW-DF2's formation energies haven't been checked against measurements."], "members": [{"member": "Pb2ZrTiO6 (R3m)", "note": "HSE06's value rests on elemental Zr, and a hybrid is poorly suited to a metal with partly filled d bands.", "r²SCAN": 9.41, "HSE06": 9.39, "rev-vdW-DF2": 8.84}, {"member": "PbZrO3 (Pbam)", "note": "HSE06's value rests on elemental Zr, and a hybrid is poorly suited to a metal with partly filled d bands. The host is probably unstable at 0 K.", "r²SCAN": 9.69, "HSE06": 9.56, "rev-vdW-DF2": 9.19}, {"member": "ZrO2 (P2_1/c)", "note": "HSE06's value rests on elemental Zr, and a hybrid is poorly suited to a metal with partly filled d bands.", "r²SCAN": 11.38, "HSE06": 11.58, "rev-vdW-DF2": 10.82}, {"member": "HfZrO4 (Cmmm)", "note": "The charge in mid-gap is −2 in r²SCAN, −3 in HSE06, −3 in rev-vdW-DF2. HSE06's value rests on elemental Zr, and a hybrid is poorly suited to a metal with partly filled d bands.", "r²SCAN": 10.78, "HSE06": 10.89, "rev-vdW-DF2": 10.3}, {"member": "HfZrO4 (P-1)", "note": "HSE06's value rests on elemental Zr, and a hybrid is poorly suited to a metal with partly filled d bands.", "r²SCAN": 11.26, "HSE06": 11.5, "rev-vdW-DF2": 10.81}, {"member": "ZrO2 (Pca2_1)", "note": "The charge in mid-gap is −2 in r²SCAN, −3 in HSE06, −2 in rev-vdW-DF2. HSE06's value rests on elemental Zr, and a hybrid is poorly suited to a metal with partly filled d bands.", "r²SCAN": 10.67, "HSE06": 10.83, "rev-vdW-DF2": 10.09}, {"member": "HfZrO4 (P2_1)", "note": "The charge in mid-gap is −2 in r²SCAN, −3 in HSE06, −2 in rev-vdW-DF2. HSE06's value rests on elemental Zr, and a hybrid is poorly suited to a metal with partly filled d bands.", "r²SCAN": 10.49, "HSE06": 10.72, "rev-vdW-DF2": 10.0}, {"member": "ZrO2 (P4_2/nmc)", "note": "HSE06's value rests on elemental Zr, and a hybrid is poorly suited to a metal with partly filled d bands.", "r²SCAN": 10.89, "HSE06": 10.84, "rev-vdW-DF2": 10.32}], "agreement": {"margin": 0.1, "all methods": {"on_each_member's_sign": {"agree": 8, "disagree": 0}, "on_each_pair's_order": {"agree": 23, "disagree": 0, "too_close_to_tell": 5}}, "HSE06 against r²SCAN": {"on_each_member's_sign": {"agree": 8, "disagree": 0}, "on_each_pair's_order": {"agree": 24, "disagree": 0, "too_close_to_tell": 4}, "mean_difference": 0.0925, "mean_absolute_difference_as_percent_of_the_mean_size": 1.3, "mean_absolute_difference_in_changes_between_members_as_percent_of_their_mean_size": 20.5}, "rev-vdW-DF2 against r²SCAN": {"on_each_member's_sign": {"agree": 8, "disagree": 0}, "on_each_pair's_order": {"agree": 25, "disagree": 0, "too_close_to_tell": 3}, "mean_difference": -0.525, "mean_absolute_difference_as_percent_of_the_mean_size": 5.0, "mean_absolute_difference_in_changes_between_members_as_percent_of_their_mean_size": 7.2}}}]}